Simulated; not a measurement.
{"formula": "C6H4Cu2N2S2", "space_group": "Ama2", "property": "Raman spectrum", "method": {"name": "harmonic modes at Γ, from force constants by displacements in r²SCAN+rVV10, and Born charges and Raman tensors by perturbation theory in r²SCAN, with Placzek's formula for a powder's areas at 532 nm and 300 K, off resonance", "program": "The DFT code, with our own scripts for the modes, their symmetries and their areas", "known_error": "In our tests on 40 insulators, half of 110 measured Raman lines were met within 1.4%, and nine in ten within 7%; the line of largest area was the one that is measured strongest in 8 of 10 crystals (whose spectra we took from memory), and no efficiency was set against a measured one."}, "notes": ["Strongest means of largest area. Widths aren't calculated, and a narrow line may stand taller.", "Only a few kinds of bond are examined in naming a mode's motion, so it may also stretch others.", "Polar modes are given at their transverse frequencies, with only the Raman area that is scattered within about 15 cm⁻¹ of those. Their longitudinal and oblique waves scatter at other frequencies, and are left out of the lines, the total and the shares.", "Copper's filled 3d levels lie too high in r²SCAN, which often makes the gap far too narrow, so the electrons' response may be several times too large.", "Stability away from Γ wasn't calculated.", "The remaining notes are on the crystal's structure and ground state.", "r²SCAN+rVV10 puts Cu's and Ag's filled d levels too high, so such a compound's gap is typically 0.6 to 1.1 eV too narrow, and can close."], "caution": "Some of these results are doubtful; see the notes after them.", "structure": {"cell": {"a": 7.119, "b": 8.472, "c": 12.84}, "sites": [["Cu", "4a", 0, 0, 0], ["Cu", "4b", 0.25, 0.1374, 0.4354], ["C", "4a", 0, 0, 0.237], ["C", "4b", 0.25, 0.1219, 0.7639], ["C", "4b", 0.25, 0.1662, 0.6605], ["C", "4b", 0.25, 0.353, 0.207], ["C", "4b", 0.25, 0.4077, 0.1056], ["C", "4b", 0.25, 0.4616, 0.2884], ["N", "4a", 0, 0, 0.1456], ["N", "4b", 0.25, 0.0621, 0.5814], ["H", "4b", 0.25, 0.2115, 0.8241], ["H", "4b", 0.25, 0.2274, 0.222], ["H", "4b", 0.25, 0.2896, 0.6391], ["H", "4b", 0.25, 0.3257, 0.0405], ["S", "4a", 0, 0, 0.3645], ["S", "4b", 0.25, 0.4006, 0.4202]], "relaxed_in": "r²SCAN+rVV10", "starting_structure": "a measured one from the Crystallography Open Database"}, "values": {"lines_allowed_by_symmetry": 93, "strongest_line_cm-1": 2137, "strongest_line_percent_of_area": 20, "strongest_line_efficiency_1e-9_per_cm_per_sr": 1100, "total_efficiency_1e-9_per_cm_per_sr": 5600, "lines": [{"frequency_cm-1": 22, "symmetry": "B1", "area_percent_of_strongest": null, "kinetic_energy_and_motion": "S 79%; shifts SCN groups"}, {"frequency_cm-1": 48, "symmetry": "B1", "area_percent_of_strongest": null, "kinetic_energy_and_motion": "Cu 66%, S 19%"}, {"frequency_cm-1": 61, "symmetry": "B1", "area_percent_of_strongest": 2, "kinetic_energy_and_motion": "Cu 56%, N 18%, C 17%"}, {"frequency_cm-1": 63, "symmetry": "A2", "area_percent_of_strongest": 34, "kinetic_energy_and_motion": "C 55%, Cu 21%; turns C₅H₄NS groups"}, {"frequency_cm-1": 68, "symmetry": "B2", "area_percent_of_strongest": "<1", "kinetic_energy_and_motion": "Cu 49%, C 27%, S 16%"}, {"frequency_cm-1": 74, "symmetry": "A1", "area_percent_of_strongest": 3, "kinetic_energy_and_motion": "Cu 41%, C 34%; shifts C₅H₄NS groups"}, {"frequency_cm-1": 80, "symmetry": "A2", "area_percent_of_strongest": 7, "kinetic_energy_and_motion": "Cu 48%, C 31%"}, {"frequency_cm-1": 86, "symmetry": "B2", "area_percent_of_strongest": "<1", "kinetic_energy_and_motion": "Cu 68%, S 16%"}, {"frequency_cm-1": 91, "symmetry": "B1", "area_percent_of_strongest": 6, "kinetic_energy_and_motion": "C 44%, Cu 24%, N 20%"}, {"frequency_cm-1": 99, "symmetry": "B2", "area_percent_of_strongest": 2, "kinetic_energy_and_motion": "S 69%, Cu 25%"}, {"frequency_cm-1": 107, "symmetry": "B1", "area_percent_of_strongest": "<1", "kinetic_energy_and_motion": "C 39%, Cu 35%"}, {"frequency_cm-1": 117, "symmetry": "A2", "area_percent_of_strongest": 4, "kinetic_energy_and_motion": "Cu 82%"}, {"frequency_cm-1": 137, "symmetry": "B2", "area_percent_of_strongest": 3, "kinetic_energy_and_motion": "Cu 47%, C 23%, N 21%"}, {"frequency_cm-1": 138, "symmetry": "B2", "area_percent_of_strongest": "<1", "kinetic_energy_and_motion": "Cu 63%, C 18%"}, {"frequency_cm-1": 139, "symmetry": "A2", "area_percent_of_strongest": 2, "kinetic_energy_and_motion": "C 66%, N 24%; shifts C₅H₄NS groups"}, {"frequency_cm-1": 150, "symmetry": "A1", "area_percent_of_strongest": 3, "kinetic_energy_and_motion": "Cu 87%"}, {"frequency_cm-1": 151, "symmetry": "B1", "area_percent_of_strongest": "<1", "kinetic_energy_and_motion": "N 59%, C 23%, Cu 16%"}, {"frequency_cm-1": 154, "symmetry": "A1", "area_percent_of_strongest": 2, "kinetic_energy_and_motion": "C 40%, Cu 34%, N 18%"}, {"frequency_cm-1": 170, "symmetry": "B2", "area_percent_of_strongest": 2, "kinetic_energy_and_motion": "N 62%, C 20%, Cu 17%"}, {"frequency_cm-1": 179, "symmetry": "B1", "area_percent_of_strongest": "<1", "kinetic_energy_and_motion": "N 52%, C 39%"}, {"frequency_cm-1": 184, "symmetry": "B2", "area_percent_of_strongest": "<1", "kinetic_energy_and_motion": "N 58%, C 33%"}, {"frequency_cm-1": 211, "symmetry": "B1", "area_percent_of_strongest": 2, "kinetic_energy_and_motion": "C 52%, N 28%"}, {"frequency_cm-1": 225, "symmetry": "A1", "area_percent_of_strongest": 23, "kinetic_energy_and_motion": "C 38%, S 33%"}, {"frequency_cm-1": 225, "symmetry": "A2", "area_percent_of_strongest": "<1", "kinetic_energy_and_motion": "C 52%, N 24%"}, {"frequency_cm-1": 227, "symmetry": "B1", "area_percent_of_strongest": 21, "kinetic_energy_and_motion": "S 73%"}, {"frequency_cm-1": 241, "symmetry": "B2", "area_percent_of_strongest": 3, "kinetic_energy_and_motion": "Cu 50%, C 28%, S 15%"}, {"frequency_cm-1": 243, "symmetry": "A1", "area_percent_of_strongest": 36, "kinetic_energy_and_motion": "Cu 38%, C 33%, S 19%"}, {"frequency_cm-1": 244, "symmetry": "B2", "area_percent_of_strongest": "<1", "kinetic_energy_and_motion": "C 44%, S 21%, Cu 17%"}, {"frequency_cm-1": 279, "symmetry": "A2", "area_percent_of_strongest": 1, "kinetic_energy_and_motion": "S 56%, Cu 24%"}, {"frequency_cm-1": 290, "symmetry": "B2", "area_percent_of_strongest": 4, "kinetic_energy_and_motion": "S 77%"}, {"frequency_cm-1": 294, "symmetry": "A1", "area_percent_of_strongest": 38, "kinetic_energy_and_motion": "S 43%, Cu 37%; shifts SCN groups"}, {"frequency_cm-1": 305, "symmetry": "B1", "area_percent_of_strongest": 4, "kinetic_energy_and_motion": "S 66%, Cu 20%"}, {"frequency_cm-1": 332, "symmetry": "A2", "area_percent_of_strongest": 1, "kinetic_energy_and_motion": "S 70%"}, {"frequency_cm-1": 371, "symmetry": "A1", "area_percent_of_strongest": 7, "kinetic_energy_and_motion": "S 60%, C 28%; bends C₅H₄NS groups"}, {"frequency_cm-1": 373, "symmetry": "B2", "area_percent_of_strongest": 2, "kinetic_energy_and_motion": "S 61%, C 26%; bends C₅H₄NS groups"}, {"frequency_cm-1": 396, "symmetry": "A2", "area_percent_of_strongest": "<1", "kinetic_energy_and_motion": "C 68%, H 32%; bends C₅H₄NS groups"}, {"frequency_cm-1": 398, "symmetry": "B1", "area_percent_of_strongest": "<1", "kinetic_energy_and_motion": "C 67%, H 31%; bends C₅H₄NS groups"}, {"frequency_cm-1": 430, "symmetry": "B1", "area_percent_of_strongest": 2, "kinetic_energy_and_motion": "C 70%, N 25%; bends SCN groups"}, {"frequency_cm-1": 435, "symmetry": "B2", "area_percent_of_strongest": 1, "kinetic_energy_and_motion": "C 69%, N 25%; bends SCN groups"}, {"frequency_cm-1": 450, "symmetry": "B1", "area_percent_of_strongest": 7, "kinetic_energy_and_motion": "C 74%, N 18%; bends SCN groups"}, {"frequency_cm-1": 460, "symmetry": "A1", "area_percent_of_strongest": "<1", "kinetic_energy_and_motion": "S 57%, C 26%; bends C₅H₄NS groups"}, {"frequency_cm-1": 461, "symmetry": "B2", "area_percent_of_strongest": 2, "kinetic_energy_and_motion": "C 70%, N 17%; bends SCN groups"}, {"frequency_cm-1": 465, "symmetry": "B2", "area_percent_of_strongest": "<1", "kinetic_energy_and_motion": "S 56%, C 25%; bends C₅H₄NS groups"}, {"frequency_cm-1": 504, "symmetry": "B1", "area_percent_of_strongest": "<1", "kinetic_energy_and_motion": "C 54%, H 23%, N 20%; bends C₅H₄NS groups"}, {"frequency_cm-1": 518, "symmetry": "A2", "area_percent_of_strongest": "<1", "kinetic_energy_and_motion": "C 55%, H 22%, N 20%; bends C₅H₄NS groups"}, {"frequency_cm-1": 674, "symmetry": "A1", "area_percent_of_strongest": "<1", "kinetic_energy_and_motion": "C 90%; bends C₅H₄NS groups"}, {"frequency_cm-1": 674, "symmetry": "B2", "area_percent_of_strongest": "<1", "kinetic_energy_and_motion": "C 90%; bends C₅H₄NS groups"}, {"frequency_cm-1": 730, "symmetry": "B2", "area_percent_of_strongest": 1, "kinetic_energy_and_motion": "C 68%, N 17%"}, {"frequency_cm-1": 730, "symmetry": "A1", "area_percent_of_strongest": 6, "kinetic_energy_and_motion": "C 68%, N 17%"}, {"frequency_cm-1": 740, "symmetry": "B1", "area_percent_of_strongest": "<1", "kinetic_energy_and_motion": "C 63%, N 20%, H 17%; bends C₅H₄NS groups"}, {"frequency_cm-1": 742, "symmetry": "A2", "area_percent_of_strongest": "<1", "kinetic_energy_and_motion": "C 63%, N 20%, H 16%; bends C₅H₄NS groups"}, {"frequency_cm-1": 811, "symmetry": "A2", "area_percent_of_strongest": "<1", "kinetic_energy_and_motion": "N 38%, S 33%, C 24%; stretches C–S"}, {"frequency_cm-1": 818, "symmetry": "A1", "area_percent_of_strongest": 19, "kinetic_energy_and_motion": "N 41%, S 35%, C 24%; stretches C–S"}, {"frequency_cm-1": 819, "symmetry": "B1", "area_percent_of_strongest": 2, "kinetic_energy_and_motion": "H 71%, C 26%; bends C₅H₄NS groups"}, {"frequency_cm-1": 828, "symmetry": "A2", "area_percent_of_strongest": "<1", "kinetic_energy_and_motion": "H 67%, C 25%; bends C₅H₄NS groups"}, {"frequency_cm-1": 860, "symmetry": "A2", "area_percent_of_strongest": "<1", "kinetic_energy_and_motion": "H 79%, C 21%; bends C₅H₄NS groups"}, {"frequency_cm-1": 867, "symmetry": "B1", "area_percent_of_strongest": "<1", "kinetic_energy_and_motion": "H 79%, C 21%; bends C₅H₄NS groups"}, {"frequency_cm-1": 968, "symmetry": "B1", "area_percent_of_strongest": "<1", "kinetic_energy_and_motion": "H 76%, C 24%; bends C₅H₄NS groups"}, {"frequency_cm-1": 970, "symmetry": "A2", "area_percent_of_strongest": "<1", "kinetic_energy_and_motion": "H 76%, C 24%; bends C₅H₄NS groups"}, {"frequency_cm-1": 984, "symmetry": "A2", "area_percent_of_strongest": "<1", "kinetic_energy_and_motion": "H 68%, C 32%; bends C₅H₄NS groups"}, {"frequency_cm-1": 985, "symmetry": "B1", "area_percent_of_strongest": "<1", "kinetic_energy_and_motion": "H 68%, C 32%; bends C₅H₄NS groups"}, {"frequency_cm-1": 1036, "symmetry": "B2", "area_percent_of_strongest": 3, "kinetic_energy_and_motion": "C 53%, N 42%"}, {"frequency_cm-1": 1038, "symmetry": "A1", "area_percent_of_strongest": 47, "kinetic_energy_and_motion": "C 53%, N 42%"}, {"frequency_cm-1": 1074, "symmetry": "B2", "area_percent_of_strongest": "<1", "kinetic_energy_and_motion": "C 59%, H 37%; bends C₅H₄NS groups"}, {"frequency_cm-1": 1076, "symmetry": "A1", "area_percent_of_strongest": 13, "kinetic_energy_and_motion": "C 53%, H 41%"}, {"frequency_cm-1": 1109, "symmetry": "B2", "area_percent_of_strongest": "<1", "kinetic_energy_and_motion": "C 57%, H 36%"}, {"frequency_cm-1": 1112, "symmetry": "A1", "area_percent_of_strongest": 1, "kinetic_energy_and_motion": "H 61%, C 30%; bends C₅H₄NS groups"}, {"frequency_cm-1": 1114, "symmetry": "B2", "area_percent_of_strongest": "<1", "kinetic_energy_and_motion": "H 54%, C 38%; bends C₅H₄NS groups"}, {"frequency_cm-1": 1117, "symmetry": "A1", "area_percent_of_strongest": 14, "kinetic_energy_and_motion": "C 70%, H 25%"}, {"frequency_cm-1": 1235, "symmetry": "B2", "area_percent_of_strongest": "<1", "kinetic_energy_and_motion": "H 77%, C 22%; bends C₅H₄NS groups"}, {"frequency_cm-1": 1236, "symmetry": "A1", "area_percent_of_strongest": 14, "kinetic_energy_and_motion": "H 77%, C 22%; bends C₅H₄NS groups"}, {"frequency_cm-1": 1296, "symmetry": "A1", "area_percent_of_strongest": "<1", "kinetic_energy_and_motion": "C 64%, N 20%, H 17%"}, {"frequency_cm-1": 1297, "symmetry": "B2", "area_percent_of_strongest": "<1", "kinetic_energy_and_motion": "C 64%, N 19%, H 18%"}, {"frequency_cm-1": 1341, "symmetry": "A1", "area_percent_of_strongest": "<1", "kinetic_energy_and_motion": "H 60%, C 27%; bends C₅H₄NS groups"}, {"frequency_cm-1": 1342, "symmetry": "B2", "area_percent_of_strongest": "<1", "kinetic_energy_and_motion": "H 59%, C 27%; bends C₅H₄NS groups"}, {"frequency_cm-1": 1444, "symmetry": "A1", "area_percent_of_strongest": "<1", "kinetic_energy_and_motion": "C 52%, H 41%; stretches C–C"}, {"frequency_cm-1": 1444, "symmetry": "B2", "area_percent_of_strongest": "<1", "kinetic_energy_and_motion": "C 53%, H 40%; stretches C–C"}, {"frequency_cm-1": 1497, "symmetry": "B2", "area_percent_of_strongest": "<1", "kinetic_energy_and_motion": "C 50%, H 46%"}, {"frequency_cm-1": 1499, "symmetry": "A1", "area_percent_of_strongest": "<1", "kinetic_energy_and_motion": "C 50%, H 46%"}, {"frequency_cm-1": 1562, "symmetry": "A1", "area_percent_of_strongest": 5, "kinetic_energy_and_motion": "C 79%; stretches C–C"}, {"frequency_cm-1": 1563, "symmetry": "B2", "area_percent_of_strongest": "<1", "kinetic_energy_and_motion": "C 79%; stretches C–C"}, {"frequency_cm-1": 1609, "symmetry": "B2", "area_percent_of_strongest": 8, "kinetic_energy_and_motion": "C 81%; stretches C–C"}, {"frequency_cm-1": 1613, "symmetry": "A1", "area_percent_of_strongest": 32, "kinetic_energy_and_motion": "C 82%; stretches C–C"}, {"frequency_cm-1": 2116, "symmetry": "A2", "area_percent_of_strongest": "<1", "kinetic_energy_and_motion": "C 58%, N 41%; stretches C–N"}, {"frequency_cm-1": 2137, "symmetry": "A1", "area_percent_of_strongest": 100, "kinetic_energy_and_motion": "C 59%, N 41%; stretches C–N"}, {"frequency_cm-1": 3130, "symmetry": "A1", "area_percent_of_strongest": 2, "kinetic_energy_and_motion": "H 92%; stretches C–H"}, {"frequency_cm-1": 3131, "symmetry": "B2", "area_percent_of_strongest": "<1", "kinetic_energy_and_motion": "H 92%; stretches C–H"}, {"frequency_cm-1": 3174, "symmetry": "A1", "area_percent_of_strongest": "<1", "kinetic_energy_and_motion": "H 92%; stretches C–H"}, {"frequency_cm-1": 3175, "symmetry": "B2", "area_percent_of_strongest": "<1", "kinetic_energy_and_motion": "H 92%; stretches C–H"}, {"frequency_cm-1": 3205, "symmetry": "A1", "area_percent_of_strongest": 2, "kinetic_energy_and_motion": "H 92%; stretches C–H"}, {"frequency_cm-1": 3205, "symmetry": "B2", "area_percent_of_strongest": "<1", "kinetic_energy_and_motion": "H 92%; stretches C–H"}, {"frequency_cm-1": 3213, "symmetry": "B2", "area_percent_of_strongest": "<1", "kinetic_energy_and_motion": "H 91%; stretches C–H"}, {"frequency_cm-1": 3214, "symmetry": "A1", "area_percent_of_strongest": 3, "kinetic_energy_and_motion": "H 91%; stretches C–H"}], "optical_modes_by_where_symmetry_allows_them": {"Raman": "16A2", "Raman and infrared": "27A1 + 19B1 + 31B2"}, "mean_electronic_permittivity": 4.42}, "ground_state": {"method": "r²SCAN+rVV10", "program": "dft", "energy_above_hull_meV_per_atom": 237, "magnetic_order": "none"}, "notes_on_the_results": {"notes": ["Its lines under 50 cm⁻¹ aren't counted among the strongest, in the shares or in the efficiencies. They lie close to the laser's own line, and their areas go nearly as the inverse square of an unsure frequency. As calculated, and in percent of the strongest line above 50 cm⁻¹, those areas are 2 at 22 and under 1 at 48 cm⁻¹.", "In the vibration at 2137 cm⁻¹, with the largest move of an atom taken as 0.1 Å, the first-order changes of length include 0.00 to +0.18 Å for C–N (1.17 to 1.35 Å long, and changing most at 1.17), −0.10 to 0.00 Å for C–S (1.64 to 1.77 Å long, and changing most at 1.64) and −0.08 to 0.00 Å for Cu–N (1.87 to 1.98 Å long, and changing most at 1.87).", "For the three strongest lines above 50 cm⁻¹, the sites with at least 15% of the kinetic energy are: C1 (59%) and N1 (41%) in the A1 line at 2137 cm⁻¹; N2 (42%), C2 (26%) and C4 (26%) in the A1 line at 1038 cm⁻¹; S1 (43%) and Cu1 (36%) in the A1 line at 294 cm⁻¹. An element's sites are numbered in the structure's order.", "With a least direct gap of only 1.54 eV in r²SCAN+rVV10, the Raman strengths are rough, and in our test a gap of 1.2 eV gave ZnO the wrong strongest line. They grow fast as a gap narrows, so any error in the gap shows in them, and a laser of 2.33 eV that is near the real gap, or above it, gives other strengths, by resonance."]}, "run_times": {"this_property": ["r²SCAN+rVV10 finite-difference Γ-point phonons with their ground state (32 atoms, 48 k-points): 14 min on 16 vCPUs (Intel Xeon).", "r²SCAN DFPT permittivity and Born charges with their ground state (32 atoms, 48 k-points, further k-points of its own for the field's response): 56 s on 16 vCPUs (Intel Xeon).", "r²SCAN DFPT Raman tensors and χ⁽²⁾ with their ground state (32 atoms, 36 k-points, further k-points of its own for the field's response): 3.2 min on 16 vCPUs (AMD EPYC).", "Together these used 4.9 vCPU-hours."]}}